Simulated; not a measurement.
{"formula": "La2BrCl5", "space_group": "Pm", "property": "spin–orbit splittings at the band edges", "method": {"name": "r²SCAN with spin–orbit coupling", "program": "dft", "known_error": "In our tests on 11 semiconductors with no atom heavier than tellurium, r²SCAN's split-off energies were typically 5% under the measured ones (in Carrier and Wei, arXiv:cond-mat/0403409), while its gaps are usually too narrow, and its spin splittings have had only one test against measurement (Sakano et al., arXiv:1205.3005)."}, "notes": ["The bands, and so the gap, were made self-consistent with spin–orbit coupling, with no atom moved.", "Coordinates of k are in the reciprocal axes of the conventional cell.", "The remaining notes are on the crystal's structure and ground state.", "The gap of a halide in r²SCAN+rVV10 is typically 25 to 35% too narrow, by our tests."], "structure": {"cell": {"a": 7.415, "b": 4.389, "c": 7.565, "beta": 118.48}, "sites": [["La", "1a", 0, 0, 0], ["La", "1b", 0.3357, 0.5, 0.6666], ["Br", "1a", 0.3943, 0, 0.4123], ["Cl", "1a", 0.0578, 0, 0.6336], ["Cl", "1a", 0.5786, 0, 0.9424], ["Cl", "1b", 0.2752, 0.5, 0.0204], ["Cl", "1b", 0.7634, 0.5, 0.7332], ["Cl", "1b", 0.9733, 0.5, 0.2505]], "relaxed_in": "r²SCAN+rVV10", "starting_structure": "a calculated one from the Open Quantum Materials Database"}, "values": {"r²SCAN_gap_without_the_coupling_eV": 4.17, "r²SCAN_gap_with_the_coupling_eV": 4.06, "valence_top_at": "Γ", "conduction_bottom_at": "zone-boundary point k = (0, 0.5, 0)", "valence_split_off_energy_eV": 0.32, "valence_spin_splitting_meV": 0, "valence_spin_splitting_coefficient_α_eV_Å": 0.08, "conduction_spin_splitting_meV": 0, "conduction_spin_splitting_coefficient_α_eV_Å": "under 0.05"}, "ground_state": {"method": "r²SCAN+rVV10", "program": "dft", "energy_above_hull_meV_per_atom": 4, "magnetic_order": "none"}, "notes_on_the_results": {"notes": ["Without the coupling, the valence edge at Γ has three levels within 120 meV. With it, the second pair of levels there lies 78 meV lower than the first, and the third 368 meV lower. That fits one threefold level which the crystal field has split, with a split-off energy of 318 meV, though the levels' orbitals weren't examined.", "Without the coupling, the conduction edge isn't a threefold level that lies clear of the other bands, so it gets no split-off energy.", "Spins at the valence edge: the band's two branches lie within 1 meV of each other. Near Γ they part by 2αk, with a linear coefficient α of 0.08 eV Å along [3 0 2], under 0.05 along [0 1 0], and next to nothing at right angles to both. The spins mix Rashba's pattern with Dresselhaus's. Their component along any one axis makes up at most 84% of their squared length, with each direction of k weighted by its splitting squared. Rashba's pattern makes up 67% of the spins' squared length, with the same weights.", "Spins at the conduction edge: the band's two branches lie within 1 meV of each other. Near the zone-boundary point k = (0, 0.5, 0) they have no splitting that is linear in k, or one with a coefficient under 0.05 eV Å. The fit gives about 0.011, which is too small to be resolved here."]}, "run_times": {"this_property": ["r²SCAN single point, 2 runs (8 atoms): 9 s (48 k-points) and 20 s (180 k-points) on 4 vCPUs (Intel Xeon).", "r²SCAN single point with band energies, 2 runs (8 atoms, 48 k-points): 8 s (bands at 23 k-points) and 34 s (bands at 100 k-points) on 4 vCPUs (Intel Xeon).", "r²SCAN+SOC single point with band energies (8 atoms, 48 k-points, with a search for the band edges over many further k-points): 41 s on 16 vCPUs (Intel Xeon).", "Together these used 16 vCPU-minutes."]}}